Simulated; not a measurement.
{"formula": "Cd5O4(OH)2", "space_group": "P-3m1", "property": "Bader charges", "method": {"name": "r²SCAN+rVV10, with Bader's analysis of the density", "program": "our DFT code", "known_error": "In our tests on over 100 crystals, our DFT code's and VASP's mean charges of an element differed by 0.01 e in the median, and by about 0.3 e at most, in perchlorates, where our DFT code's match a calculation with all the electrons."}, "notes": ["Sites are numbered by element in the order of the structure's list, and are given only where an element's atoms differ by 0.05 e or more.", "A Bader charge is not an oxidation state: in a salt it's usually smaller, and in an alloy it also counts how the atoms share the space.", "Our own script averages the atoms' charges, and gives any maximum of the density on a bond between two like atoms of a non-metal or metalloid to those atoms.", "The remaining notes are on the crystal's structure and ground state.", "The gap of an oxide of Zn, Cd, In or tetravalent Sn in r²SCAN+rVV10 is often half the real one."], "structure": {"cell": {"a": 3.354, "c": 15.681}, "sites": [["Cd", "1a", 0, 0, 0], ["Cd", "2d", "1/3", "2/3", 0.1704], ["Cd", "2d", "1/3", "2/3", 0.6591], ["O", "2c", 0, 0, 0.2557], ["O", "2d", "1/3", "2/3", 0.4165], ["O", "2d", "1/3", "2/3", 0.9148], ["H", "2d", "1/3", "2/3", 0.478]], "relaxed_in": "r²SCAN+rVV10", "starting_structure": "a calculated one, made by putting other elements into a structure from the Materials Project or the Crystallography Open Database and relaxing it with the learned potential PET-OMat"}, "values": {"mean_charges_e": {"Cd": 1.27, "O": -1.25, "H": 0.56}, "charges_of_unlike_sites_e": {"Cd1": 1.25, "Cd2": 1.25, "Cd3": 1.31}, "mean_basin_volumes_Å3": {"Cd": 13.8, "O": 13.1, "H": 2.4}}, "ground_state": {"method": "r²SCAN+rVV10", "program": "our DFT code", "energy_above_hull_meV_per_atom": 19, "magnetic_order": "none"}, "run_times": {"this_property": ["Our DFT code, r²SCAN+rVV10 single point with Bader charges (13 atoms, 288 k-points): 27 s on 4 vCPUs (Intel Xeon)."]}}